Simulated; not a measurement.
{"formula": "NaZnF3", "space_group": "Pnma", "property": "Seebeck coefficient against doping and temperature", "of": {"carriers": "electrons"}, "method": {"name": "Boltzmann equation at a constant relaxation time, on r²SCAN's bands with spin–orbit coupling", "program": "The DFT code and BoltzTraP2 26.3.1", "known_error": "In our only tests with gaps over 1 eV in r²SCAN, on three oxides and TiCoSb, whose gaps reach 2.2 eV, it fell short of all 14 measured coefficients, typically by a third."}, "notes": ["BoltzTraP2 interpolated the bands from 197 k-points that symmetry leaves distinct, and misses further points near the edges by about 2 meV.", "Each mass is that of one parabolic band with as many electrons and the same conductivity or Seebeck coefficient.", "The values without an axis are for grains of all orientations side by side.", "While one sign of carrier conducts, the coefficient depends on how the relaxation time changes with energy, and not on its length. The second set of values has scattering in proportion to the density of states, which in doped crystals missed measurements by more, nearly always falling short, and sometimes had the wrong sign.", "The highest power factor is sought among the dopings of 10¹⁷ to 10²¹ per cm³ that give the coefficient the carriers' own sign, and leave the Fermi level within 0.5 eV of the gap.", "Doping only moves the Fermi level in the static crystal's bands, which is crude at 10²¹ per cm³. Phonon drag and polarons are left out, and whether the crystal can be so doped or so heated isn't calculated.", "The remaining notes are on the crystal's structure and ground state.", "The gap of a halide in r²SCAN is typically 25 to 35% too narrow, by our tests."], "caution": "Some of these results are doubtful; see the notes after them.", "values": {"net_doping_per_cm3": [1e+18, 1e+19, 1e+20, 1e+21], "seebeck_coefficient_microvolt_per_K": {"300 K": [-404, -214, -68, null], "600 K": [-494, -298, -124, null], "900 K": [-547, -350, -166, null]}, "seebeck_coefficient_with_scattering_by_density_of_states_microvolt_per_K": {"300 K": [-356, -172, -46, null], "600 K": [-447, -254, -90, null], "900 K": [-500, -304, -126, null]}, "seebeck_coefficient_by_axis_microvolt_per_K": {"a": {"300 K": [-405, -214, -68, null], "600 K": [-494, -298, -124, null], "900 K": [-547, -350, -166, null]}, "b": {"300 K": [-404, -213, -69, null], "600 K": [-494, -299, -125, null], "900 K": [-547, -350, -166, null]}, "c": {"300 K": [-404, -214, -69, null], "600 K": [-494, -298, -124, null], "900 K": [-547, -350, -166, null]}}, "conductivity_over_relaxation_time_1e18_per_ohm_m_s": {"300 K": [0.056, 0.56, 5.4, null], "600 K": [0.055, 0.55, 5.4, null], "900 K": [0.054, 0.54, 5.3, null]}, "conductivity_over_relaxation_time_by_axis_1e18_per_ohm_m_s": {"a": {"300 K": [0.056, 0.56, 5.5, null], "600 K": [0.055, 0.55, 5.4, null], "900 K": [0.054, 0.54, 5.4, null]}, "b": {"300 K": [0.056, 0.56, 5.4, null], "600 K": [0.055, 0.55, 5.4, null], "900 K": [0.054, 0.54, 5.3, null]}, "c": {"300 K": [0.055, 0.55, 5.4, null], "600 K": [0.054, 0.54, 5.3, null], "900 K": [0.054, 0.54, 5.3, null]}}, "fermi_level_above_the_conduction_band_bottom_eV": {"300 K": [-0.06, 0.01, 0.15, null], "600 K": [-0.17, -0.04, 0.14, null], "900 K": [-0.3, -0.12, 0.11, null]}, "conductivity_mass_in_electron_masses": {"300 K": [0.51, 0.51, 0.52, null], "600 K": [0.51, 0.51, 0.52, null], "900 K": [0.52, 0.52, 0.53, null]}, "seebeck_mass_in_electron_masses": {"300 K": [0.5, 0.5, 0.51, null], "600 K": [0.5, 0.5, 0.51, null], "900 K": [0.51, 0.51, 0.51, null]}, "highest_power_factor_over_relaxation_time_1e10_W_per_m_K2_s": {"300 K": 3.0, "600 K": 8.3, "900 K": 15}, "doping_at_that_power_factor_per_cm3": {"300 K": 3e+19, "600 K": 9e+19, "900 K": 2e+20}, "seebeck_coefficient_at_that_power_factor_microvolt_per_K": {"300 K": -130, "600 K": -132, "900 K": -134}, "gap_of_these_bands_eV": 4.63}, "structure": {"cell": {"a": 5.584, "b": 7.719, "c": 5.364}, "sites": [["Na", "4c", 0.0613, 0.25, 0.4821], ["Zn", "4a", 0, 0, 0], ["F", "4c", 0.4606, 0.25, 0.6087], ["F", "8d", 0.1997, 0.5568, 0.6954]], "relaxed_in": "r²SCAN", "starting_structure": "a measured one from the Crystallography Open Database"}, "ground_state": {"method": "r²SCAN", "program": "dft", "energy_above_hull_meV_per_atom": 0, "magnetic_order": "none"}, "notes_on_the_results": {"notes": ["The bands have a gap of 4.63 eV, against a gap of 4.64 eV without spin–orbit coupling.", "Within 0.3 eV of their bottom, the conduction bands have minima at Γ (one valley).", "A null Seebeck coefficient at one doping is where the Fermi level would lie over 0.5 eV beyond the gap, which wasn't calculated."]}, "run_times": {"this_property": ["r²SCAN+SOC single point with band energies, 3 runs (20 atoms, 36 k-points): from 13 s (bands at 31 k-points) to 56 s (bands at 156 k-points) on 16 vCPUs, summing to 89 s.", "BoltzTraP2, band interpolation and Boltzmann transport (20 atoms, 10 bands, 197 irreducible k-points): 4 s on 4 vCPUs (Intel Xeon).", "BoltzTraP2, band interpolation and search for valleys (20 atoms, 10 bands, 197 irreducible k-points): 2 s on 4 vCPUs (Intel Xeon).", "Together these used 24 vCPU-minutes."]}}